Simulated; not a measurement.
{"formula": "LaPdTe", "space_group": "P-6m2", "property": "relaxed structure and formation energy", "method": {"name": "r²SCAN+rVV10", "program": "dft", "known_error": "On compounds with a large volume per atom in our tests, it missed measured formation enthalpies by 0.06 eV per atom and volumes by 1.7% on average. Its competing phases and elements may have used any of our builds. Put on one zero, their energies agreed within 0.13 meV per atom in nine of ten, but about one magnetic run in fifty ended in another state."}, "notes": ["A learned potential took the relaxation's first steps, and DFT finished it. No distortion of lower symmetry was looked for, except any that an order of spins or orbitals brings, so the crystal may be unstable against one.", "The values with spin–orbit coupling rest on a further run, with no atom moved. All the others leave it out.", "The hull is built from a list of measured and predicted phases of these elements, in the same method. Most of those were relaxed by a learned potential and then loosely by DFT, which in a few left the potential's cell as it was.", "In our tests the cohesive energies of 22 transition metals missed by 0.4 eV per atom on average, and a compound carries its elements' errors in proportion.", "The states at the Fermi level are averaged over about 0.1 eV.", "Our list of phases has no other structure of this formula, so none was compared."], "values": {"formation_energy_eV_per_atom": -1.291, "energy_above_hull_meV_per_atom": 119, "cohesive_energy_eV_per_atom": 5.02, "band_gap_eV": 0.0, "states_at_fermi_level_per_eV_per_atom": 0.85, "unenhanced_sommerfeld_coefficient_mJ_per_K2_per_mol_of_atoms": 2.0, "density_g_per_cm3": 8.2, "volume_Å3_per_atom": 25.17, "magnetic_order": "none", "formation_energy_with_spin_orbit_eV_per_atom": -1.283, "band_gap_with_spin_orbit_eV": 0.0, "states_at_fermi_level_with_spin_orbit_per_eV_per_atom": 0.85, "dimensions_of_bonding": 3, "is_polar": false, "nearest_neighbours_Å": {"Pd–Te": 2.63, "La–Pd": 3.37}, "neighbours": {"La": "6 Pd at 3.37 Å and 6 Te at 3.37 Å [LaTe₆ trigonal prism]", "Pd": "3 Te at 2.63 Å and 6 La at 3.37 Å [PdTe₃ trigonal plane]", "Te": "3 Pd at 2.63 Å and 6 La at 3.37 Å"}, "lowest_mixture_of_other_formulas": [{"formula": "La2Te3", "space_group": "Pnma", "share_of_atoms": 0.556, "formation_energy_eV_per_atom": -1.885, "structure_is_by_analogy": true}, {"formula": "LaPd3", "space_group": "Pm-3m", "share_of_atoms": 0.444, "formation_energy_eV_per_atom": -0.818, "structure_is_from": "the Materials Project"}], "energy_above_that_mixture_meV_per_atom": 119}, "structure": {"cell": {"a": 4.557, "c": 4.198}, "sites": [["La", "1a", 0, 0, 0], ["Pd", "1d", "1/3", "2/3", 0.5], ["Te", "1f", "2/3", "1/3", 0.5]], "relaxed_in": "r²SCAN+rVV10", "before_relaxation": {"source": "a calculated one from the Alexandria database", "space_group": "P-6m2", "cell": {"a": 4.606, "c": 4.179}, "sites": [["La", "1a", 0, 0, 0], ["Pd", "1d", "1/3", "2/3", 0.5], ["Te", "1f", "2/3", "1/3", 0.5]]}}, "notes_on_the_results": {"notes": ["Through its 6 Te, La shares faces with 2 La, edges with 6 La and 6 Pd, and corners with 12 La (La–Te–La 134°) and 6 Pd. Through its 3 Te, Pd shares edges with 6 La, and corners with 6 La and 6 Pd (Pd–Te–Pd 120°).", "The formation energy is relative to double hcp La, fcc Pd (ferromagnetic in r²SCAN+rVV10, unlike the real metal; the moments lower that metal by about 10 meV per Pd atom) and trigonal Te.", "No lower state came from starting with parallel or opposed spins. The first, coarse run had moments, which died in the relaxation."]}, "run_times": {"relaxation_and_ground_state": ["The learned potential PET-MAD, first guess at the structure, which DFT may not use (3 atoms): 9 s on 4 vCPUs (Intel Xeon).", "r²SCAN+rVV10 single point, 14 runs: from 8 s (3 atoms, 150 k-points, spin-polarised) to 76 s (6 atoms, 320 k-points, spin-polarised, light settings) on 4 vCPUs (Intel Xeon), summing to 5.0 min.", "r²SCAN+rVV10 single point (6 atoms, 384 k-points, spin-polarised, light settings): 12 s on 16 vCPUs (Intel Xeon).", "r²SCAN+rVV10 relaxation, 2 runs (3 atoms, 576 k-points, spin-polarised, 4 steps): 14 to 17 s each on 4 vCPUs (Intel Xeon).", "r²SCAN+rVV10 relaxation (3 atoms, 3,600 k-points, 4 steps): 25 s on 16 vCPUs (Intel Xeon).", "r²SCAN+rVV10 single point with band energies (3 atoms, 810 k-points, bands at 255 k-points): 12 s on 4 vCPUs (Intel Xeon).", "r²SCAN+rVV10 single point with density of states (3 atoms, 2,366 k-points): 16 s on 4 vCPUs (Intel Xeon).", "r²SCAN+rVV10+SOC single point with density of states (3 atoms, 2,366 k-points): 16 s on 16 vCPUs (AMD EPYC).", "Together these used 39 vCPU-minutes."]}}